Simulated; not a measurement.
{"formula": "CaAlSiO4F", "space_group": "C2/c", "property": "orbital make-up of the electronic states", "method": {"name": "r²SCAN, with Löwdin's projections of the states", "program": "our DFT code", "known_error": "In our tests on 61 crystals, our DFT code and VASP agreed within 0.05 eV on a centre and 1 point on a share nine times in ten, but another choice of orbitals often changes a share by 10 to 60% of itself, and typically moves a centre by 0.1 eV, or by 0.3 for an early metal's d and 0.7 for a metal's p."}, "notes": ["Our DFT code projects the states on free atoms' orbitals, made orthogonal by Löwdin's method, and our own script averages over energy, so counts and shares are approximate.", "A shell's centre is the mean energy of the middle 80% of its filled states, over all its element's atoms, and its marks are the means around their 10% and 90% points. Its count includes its share of the bonds, so a formally empty shell has one too.", "What a shell has below the lowest energy that is counted, as in the 2s bands of N, O and F, is left out, so its count can be short.", "Energies are from the valence-band top, and states are counted down to −12 eV. A shell may have gaps between its marks, so its centre is a mean and needn't be a level. Weight in a distant band can pull a mark far out, and the centre too.", "The shares of the highest filled and the lowest empty state are means over any states that are degenerate with them. Those within 0.3 eV can differ, since a flatter band nearby can outweigh that state.", "The empty d shell of Ca is projected on for the shares, and not for the counts.", "The d shell of Ca is wide enough to take in part of the neighbours' states, so its weight in the filled states can be too high.", "The remaining notes are on the crystal's structure and ground state.", "The gap in r²SCAN is typically 20 to 30% too narrow, by our tests."], "caution": "Some of these results are doubtful; see the notes after them.", "values": {"filled_shells": {"Al 3p": {"electrons_per_atom": 0.6, "centre_eV": -4.78, "lower_mark_eV": -6.8, "upper_mark_eV": -2.0}, "Si 3p": {"electrons_per_atom": 0.9, "centre_eV": -3.9, "lower_mark_eV": -5.3, "upper_mark_eV": -2.1}, "O 2p": {"electrons_per_atom": 5.2, "centre_eV": -2.26, "lower_mark_eV": -5.3, "upper_mark_eV": -0.5}, "F 2p": {"electrons_per_atom": 5.7, "centre_eV": -5.25, "lower_mark_eV": -7.3, "upper_mark_eV": -3.0}}, "shares_within_0.3_eV_of_the_valence_band_top_percent": {"O 2p": 95, "Ca 3d": 3, "the rest": 1}, "shares_within_0.3_eV_of_the_conduction_band_bottom_percent": {"Ca 3d": 14, "O 2p": 3, "Al 3p": 1, "Si 3p": 1, "the rest": 81}, "shares_of_the_highest_filled_state_percent": {"O 2p": 95, "Ca 3d": 4, "the rest": 1}, "shares_of_the_lowest_empty_state_percent": {"Ca 3d": 12, "O 2p": 1, "the rest": 87}}, "structure": {"cell": {"a": 6.445, "b": 8.502, "c": 6.922, "beta": 114.81}, "sites": [["Ca", "4e", 0, 0.3357, 0.25], ["Al", "4a", 0, 0, 0], ["Si", "4e", 0, 0.6855, 0.25], ["O", "8f", 0.0981, 0.2054, 0.6113], ["O", "8f", 0.1959, 0.4345, 0.9076], ["F", "4e", 0, 0.0677, 0.25]], "relaxed_in": "r²SCAN", "starting_structure": "a measured one from the Crystallography Open Database"}, "ground_state": {"method": "r²SCAN", "program": "our DFT code", "energy_above_hull_meV_per_atom": 0, "magnetic_order": "none"}, "notes_on_the_results": {"notes": ["The rest of the states lies in shells that aren't named, such as most elements' outer s, or in no orbital, as between the atoms. At the conduction-band bottom it is so large that the named shells are a poor description. Most metals' empty p shells aren't projected on, so their neighbours' counts and shares take in part of that weight."]}, "run_times": {"this_property": ["Our DFT code, r²SCAN single point with density of states, 2 runs (16 atoms, 100 k-points, 1,296-point k-mesh for the density of states): 14 s each on 16 vCPUs (AMD EPYC).", "Of these, the runs added for the analysis of the shells used 3.7 vCPU-minutes.", "Of these, the runs added for the analysis of the band edges used 3.7 vCPU-minutes."]}}